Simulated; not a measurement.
{"formula": "Sc2Zr4Ga3C3", "space_group": "C2/c", "property": "electric field gradients and quadrupole couplings", "method": {"name": "r²SCAN", "program": "dft", "known_error": "In our tests on 74 crystals, 83 quadrupole couplings of various elements lay typically 10% from the measured ones, and within 25% four times in five, though small ones can be far off."}, "notes": ["The gradients are for atoms at rest. Vzz is the tensor's principal value of largest size. A coupling is the size of eQVzz/h, for the isotope's tabulated quadrupole moment Q (Stone, IAEA, INDC(NDS)-0833, 2021). A site's number counts its element's sites in the structure's order."], "values": {"sites": {"Sc": {"Vzz_1e21_V_per_m2": 2.66, "asymmetry": 0.01, "isotope": "45Sc", "quadrupole_coupling_size_MHz": 14.2, "highest_NQR_line_MHz": 3.03}, "Zr1": {"Vzz_1e21_V_per_m2": 1.8, "asymmetry": 0.24, "isotope": "91Zr", "quadrupole_coupling_size_MHz": 7.67, "highest_NQR_line_MHz": 2.28}, "Zr2": {"Vzz_1e21_V_per_m2": 1.72, "asymmetry": 0.25, "isotope": "91Zr", "quadrupole_coupling_size_MHz": 7.32, "highest_NQR_line_MHz": 2.17}, "Ga1": {"Vzz_1e21_V_per_m2": -16.9, "asymmetry": 0.39, "Vzz_axis": "at 36° to its shortest bond (to Zr)", "isotope": "69Ga", "quadrupole_coupling_size_MHz": 69.9, "highest_NQR_line_MHz": 35.8}, "Ga2": {"Vzz_1e21_V_per_m2": -16.8, "asymmetry": 0.4, "Vzz_axis": "at 36° to its shortest bond (to Zr)", "isotope": "69Ga", "quadrupole_coupling_size_MHz": 69.3, "highest_NQR_line_MHz": 35.6}, "C1": {"Vzz_1e21_V_per_m2": 0.92, "asymmetry": 0.21}, "C2": {"Vzz_1e21_V_per_m2": -0.52, "asymmetry": 0.64}}}, "structure": {"cell": {"a": 9.974, "b": 5.757, "c": 14.706, "beta": 103.21}, "sites": [["Sc", "8f", 0.0506, 0.082, 0.9065], ["Zr", "8f", 0.1122, 0.4135, 0.0863], ["Zr", "8f", 0.2225, 0.4179, 0.4136], ["Ga", "4e", 0, 0.4988, 0.25], ["Ga", "8f", 0.207, 0.1233, 0.2505], ["C", "4c", 0.25, 0.25, 0], ["C", "8f", 0.0838, 0.2514, 0.5001]], "relaxed_in": "r²SCAN", "starting_structure": "a calculated one from the Open Quantum Materials Database"}, "ground_state": {"method": "r²SCAN", "program": "dft", "energy_above_hull_meV_per_atom": 76, "magnetic_order": "none"}, "notes_on_the_results": {"notes": ["By Löwdin's projections, Ga1's p orbital along the axis of Vzz holds 1.10 electrons, and the two across it 0.65 each on average; Ga2's p orbital along the axis of Vzz holds 1.10 electrons, and the two across it 0.65 each on average. These counts move charge from anions to cations, so they compare only between sites with like neighbours, and to about 0.03 electron. In our tests such counts followed large changes of a gradient, but not always those of about 10%.", "At Sc, Zr1, Zr2, C1 and C2, a coarser mesh of k-points may change the gradient by up to a quarter, or by 0.04 × 10²¹ V/m² where it is small."]}, "run_times": {"this_property": ["r²SCAN single point with electric field gradients, 2 runs (24 atoms): 40 s (243 k-points) and 1.7 min (484 k-points) on 16 vCPUs (Intel Xeon).", "r²SCAN single point (24 atoms, 243 k-points): 1.7 min on 16 vCPUs (Intel Xeon).", "Together these used 65 vCPU-minutes."]}}